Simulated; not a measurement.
{"formula": "MgZn2Ga8", "space_group": "C2/m", "property": "Bader charges", "method": {"name": "r²SCAN, with Bader's analysis of the density", "program": "our DFT code", "known_error": "In our tests on over 100 crystals, our DFT code's and VASP's mean charges of an element differed by 0.01 e in the median, and by about 0.3 e at most, in perchlorates, where our DFT code's match a calculation with all the electrons."}, "notes": ["Sites are numbered by element in the order of the structure's list, and are given only where an element's atoms differ by 0.05 e or more.", "A Bader charge is not an oxidation state: in a salt it's usually smaller, and in an alloy it also counts how the atoms share the space.", "Our own script averages the atoms' charges, and gives any maximum of the density on a bond between two like atoms of a non-metal or metalloid to those atoms.", "Electrons between the atoms, as in an electride, count as an atom's unless the density has a maximum there."], "values": {"mean_charges_e": {"Mg": 1.58, "Zn": 0.04, "Ga": -0.21}, "charges_of_unlike_sites_e": {"Ga1": -0.18, "Ga2": -0.15, "Ga3": -0.24, "Ga4": -0.25}, "mean_basin_volumes_Å3": {"Mg": 6.5, "Zn": 15.2, "Ga": 19.2}}, "structure": {"cell": {"a": 15.042, "b": 3.881, "c": 6.699, "beta": 102.98}, "sites": [["Mg", "2a", 0, 0, 0], ["Zn", "4i", 0.2801, 0, 0.3892], ["Ga", "4i", 0.0992, 0, 0.421], ["Ga", "4i", 0.1774, 0, 0.8792], ["Ga", "4i", 0.3487, 0, 0.8319], ["Ga", "4i", 0.4518, 0, 0.2999]], "relaxed_in": "r²SCAN", "starting_structure": "a calculated one from the Alexandria database"}, "ground_state": {"method": "r²SCAN", "program": "our DFT code", "energy_above_hull_meV_per_atom": 110, "magnetic_order": "none"}, "run_times": {"this_property": ["Our DFT code, r²SCAN single point with Bader charges (11 atoms, 540 k-points): 17 s on 16 vCPUs (AMD EPYC)."]}}